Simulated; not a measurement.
{"formula": "Nd2Te3", "space_group": "Pnma", "property": "an insulator's band gap by Slater's half-occupation idea, a semilocal stand-in for GW", "method": {"name": "the DFT-1/2 method, starting from the crystal as relaxed in r²SCAN+rVV10", "program": "VASP 6.6.1; Quantum ESPRESSO 7.5 for the free atoms' tabulated potentials", "run_in": "PBEsol-1/2", "in_general": "Ferreira, Marques and Teles's method (2008) adds to PBEsol the change in an atom's potential on losing half an electron, cut off to give the widest gap. It is self-consistent, without spin–orbit coupling. Against Tran and Blaha's measured gaps (2017), ours average 0.3 eV too wide for 32 semiconductors (at worst 1.0), and too narrow for five wide-gap oxides (0.5), seven wide-gap halides (1.0), and copper(I) oxide and halides (0.9). Quantum ESPRESSO's atomic code gives that change in the potential, and VASP the levels. Our own scripts trim the change, add it to the PAW data, choose the shells and radii, and find the band edges.", "caveats": ["Its base functional and its rule for d shells were kept here partly because the alternatives overshot measured gaps further, and this crystal may have been among those compared.", "Our PAW files hold the 4f electrons of Nd in the core, as those of a trivalent ion, so its 4f moments and levels are left out unless a method treats that shell by name."]}, "structure": {"cell": {"a": 12.294, "b": 4.411, "c": 11.982}, "sites": [["Nd", "4c", 0.0166, 0.25, 0.1874], ["Nd", "4c", 0.1961, 0.25, 0.4985], ["Te", "4c", 0.1193, 0.25, 0.9428], ["Te", "4c", 0.2748, 0.25, 0.1982], ["Te", "4c", 0.4569, 0.25, 0.8764]], "relaxed_in": "r²SCAN+rVV10", "starting_structure": "a measured one from the Crystallography Open Database"}, "values": {"band_gap_in_PBEsol-1/2_in_eV": 0.94, "excess_of_the_least_direct_gap_over_the_band_gap_in_PBEsol-1/2_in_eV": 0}, "notes_on_the_results": {"notes": ["Band gap in PBEsol-1/2, by VASP, on the structure that r²SCAN+rVV10 gave: 0.94 eV, direct, at Γ.", "In plain PBEsol, the valence top's projection on the atoms' orbitals is 70% Nd d and 21% Te p. Half an electron was taken from Te 5p.", "The radii were scanned on a coarser k-mesh, where plain PBEsol gives a gap of 0.11 eV. With Te 5p's potential cut off at 1.84, 2.16 and 2.52 Å, the gap is 0.78, 0.94 and 0.78 eV, against 0.11 without it, so 2.16 Å was taken. With Nd 5d's potential cut off at 2.25, 2.63 and 3.08 Å, the gap is 0.44, 0.44 and 0.47 eV, against 0.94 without it, so it was left out.", "With the correction, the projection is 89% Te p at the valence top, and 86% Nd d at the conduction bottom.", "Band gap in r²SCAN+rVV10 itself, by our DFT code in the ground state: 0.14 eV, direct, at Γ."]}, "run_times": {"this_calculation": ["VASP, PBEsol-1/2 ground state and band-edge search, with the coarser runs that choose the correction (20 atoms, 32 k-points): 12 min on 16 vCPUs (AMD EPYC)."]}}